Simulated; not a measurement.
{"formula": "Sr2V3O8(OH)", "space_group": "P2_1/m", "property": "altermagnetism and spin splitting", "method": {"name": "r²SCAN+U (U = 1 eV on V)", "program": "dft", "known_error": "Its classing of a given order agreed with a second analysis for all 137 antiferromagnets in our tests, and r²SCAN overstated the largest splitting by 40% in the one metal that we set against photoemission (Yang et al., arXiv:2405.12575)."}, "notes": ["These values belong to the calculated collinear order, which may well not be the real one, and another order would have others.", "A mean splitting is over a k-mesh with points where symmetry allows no splitting, which in our tests made it typically 5% too low, and can hide most of a small one.", "The remaining notes are on the crystal's structure and ground state.", "In our tests on oxides, the gap in r²SCAN with a U missed measured ones by 0.5 eV on average, and was about as often too wide as too narrow.", "r²SCAN+U can choose the wrong magnetic order, or give one to a crystal that really has none."], "structure": {"cell": {"a": 7.611, "b": 6.116, "c": 8.773, "beta": 111.88}, "sites": [["Sr", "2e", 0.2628, 0.25, 0.7514], ["Sr", "2e", 0.6712, 0.25, 0.5902], ["V", "2a", 0, 0, 0], ["V", "2e", 0.0393, 0.25, 0.3407], ["V", "2e", 0.4434, 0.25, 0.1761], ["O", "2e", 0.1953, 0.25, 0.0575], ["O", "2e", 0.2705, 0.25, 0.4553], ["O", "2e", 0.5471, 0.25, 0.0375], ["O", "2e", 0.8183, 0.25, 0.9205], ["O", "2e", 0.9247, 0.25, 0.4701], ["O", "4f", 0.0144, 0.5117, 0.7801], ["O", "4f", 0.4889, 0.527, 0.7003], ["H", "2e", 0.7135, 0.25, 0.9621]], "relaxed_in": "r²SCAN+U (U = 1 eV on V)", "starting_structure": "a measured one from the Crystallography Open Database"}, "values": {"is_altermagnet": true, "largest_spin_moment_within_a_sphere_μB": 1.5, "wave_type": "d", "mean_splitting_in_the_top_1_eV_of_filled_states_eV": 0.002, "mean_splitting_in_the_bottom_1_eV_of_empty_states_eV": 0.011, "largest_splitting_in_those_filled_states_eV": 0.011, "is_clearly_below_other_sorts_of_order": false, "best_other_order_less_best_altermagnet_meV_per_magnetic_atom": 0.0}, "ground_state": {"method": "r²SCAN+U", "program": "dft", "energy_above_hull_meV_per_atom": 0, "magnetic_order": "antiferromagnetic"}, "notes_on_the_results": {"notes": ["In the calculated order, spins are opposed in all of the V1–V1 pairs at 3.06 Å. An element's sites are numbered as they come in the structure. The real crystal's pattern can be another.", "It is an altermagnet, of d-wave type. No translation or inversion takes one spin's atoms to the other's, but a twofold screw rotation does. So the two spins' bands are split, with a sign that changes across two surfaces through Γ. Of the orders that were searched, the best that isn't an altermagnet lies within 0.5 meV per magnetic atom of it, which is too close to rank. That compares the best order of each sort on the structure and k-points of the search's rougher runs, and so leaves out what each gains by relaxing. The two oppose about the same shares of the near pairs of spins, so a list of orders by those shares may show them as one. An order that alternates from cell to cell is no altermagnet. For each of the 7 distinct ways to double the cell, the one that is most like this order was also run, with no atom moved from this order's own relaxed structure. The lowest of those, which alternates across the (100) planes, lies within 0.5 meV per magnetic atom of it, which is too close to rank. The energy that is given for the best other order counts the lowest of the doubled cells too.", "The splittings leave out spin–orbit coupling, and are between each band and the same band of the other spin at its k-point. The largest splitting found in the top 1 eV of the filled states is 0.011 eV, between −0.27 and −0.26 eV from the valence top, at a point near k = (0.12, 0.25, 0.13). Bands are paired in order of energy, which understates a splitting where they cross. Here k is in the reciprocal axes of the conventional cell."]}, "run_times": {"this_property": ["r²SCAN+U single point, 8 runs (spin-polarised): from 33 s (30 atoms, 64 k-points) to 1.8 min (60 atoms, 32 k-points) on 16 vCPUs (AMD EPYC), summing to 9.7 min."]}}